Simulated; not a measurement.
{"formula": "Hf2Ti3P2", "space_group": "C2/m", "property": "orbital make-up of the electronic states", "method": {"name": "r²SCAN, with Löwdin's projections of the states", "program": "our DFT code", "known_error": "In our tests on 61 crystals, our DFT code and VASP agreed within 0.05 eV on a centre and 1 point on a share nine times in ten, but another choice of orbitals often changes a share by 10 to 60% of itself, and typically moves a centre by 0.1 eV, or by 0.3 for an early metal's d and 0.7 for a metal's p."}, "notes": ["Our DFT code projects the states on free atoms' orbitals, made orthogonal by Löwdin's method, and our own script averages over energy, so counts and shares are approximate.", "A shell's centre is the mean energy of the middle 80% of its filled states, over all its element's atoms, and its marks are the means around their 10% and 90% points. Its count includes its share of the bonds, so a formally empty shell has one too.", "Energies are from the Fermi level, and states are counted down to −17 eV. A shell may have gaps between its marks, so its centre is a mean and needn't be a level. Weight in a distant band can pull a mark far out, and the centre too.", "Densities of states are of both spins, and are converged to about 5%, except beside narrow peaks and in dips. Those at the Fermi level are averaged over about 0.1 eV, so beside a steep edge they take in its tail.", "The rest of the states lies in shells that aren't named, such as most elements' outer s, or in no orbital, as between the atoms. Most metals' empty p shells aren't projected on, so their neighbours' counts and shares take in part of that weight.", "These states are calculated without spin–orbit coupling, which would split Hf 5d."], "caution": "The crystal's structure or ground state is in some doubt; see the notes after the results.", "values": {"filled_shells": {"Hf 5d": {"electrons_per_atom": 3.2, "centre_eV": -2.02, "lower_mark_eV": -6.4, "upper_mark_eV": -0.4}, "Ti 3d": {"electrons_per_atom": 3.0, "centre_eV": -1.62, "lower_mark_eV": -5.1, "upper_mark_eV": -0.3}, "P 3p": {"electrons_per_atom": 3.8, "centre_eV": -4.45, "lower_mark_eV": -5.9, "upper_mark_eV": -2.6}}, "states_at_the_fermi_level_per_eV_per_atom": 0.65, "mean_states_per_eV_per_atom_in_ranges_from_the_fermi_level": {"−1.5 to 0 eV": 0.93, "−0.3 to 0 eV": 0.72, "0 to 0.3 eV": 0.7, "0 to 1.5 eV": 0.7}, "shares_at_the_fermi_level_percent": {"Ti 3d": 65, "Hf 5d": 24, "P 3p": 3, "the rest": 8}, "states_at_the_fermi_level_per_eV_per_atom_of_its_element": {"Hf 5d": 0.54, "Ti 3d": 0.99, "P 3p": 0.068}}, "structure": {"cell": {"a": 9.885, "b": 3.546, "c": 7.093, "beta": 111.55}, "sites": [["Hf", "4i", 0.3586, 0, 0.1985], ["Ti", "2a", 0, 0, 0], ["Ti", "4i", 0.1259, 0, 0.4464], ["P", "4i", 0.3399, 0, 0.7849]], "relaxed_in": "r²SCAN", "starting_structure": "a calculated one from the Alexandria database"}, "ground_state": {"method": "r²SCAN", "program": "our DFT code", "energy_above_hull_meV_per_atom": 67, "magnetic_order": "antiferromagnetic", "kind_of_order_is_decided_in_this_method": false}, "notes_on_the_results": {"notes": ["Within 1.5 eV of the Fermi level the density of states, per eV and atom and averaged over about 0.1 eV, is highest (1.22) at −0.95 eV. It stays above half of that from −1.88 to +0.33 eV, which reaches beyond those 1.5 eV. Within 1.5 eV of the Fermi level it is lowest (0.58) at +0.40 eV.", "The remaining notes are on the crystal's structure and ground state.", "The magnetic order is undecided, since the lowest states are too close to rank with confidence. DFT often gives a metal weak moments that the real one lacks, so this one's may not be real."]}, "run_times": {"this_property": ["Our DFT code, r²SCAN single point with density of states (14 atoms, 288 k-points, 1,540-point k-mesh for the density of states, spin-polarised): 2.6 min on 16 vCPUs (AMD EPYC)."]}}